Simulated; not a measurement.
{"formula": "CsOsH2Br8", "space_group": "P-1", "property": "band gap and magnetic moments under pressure", "method": {"name": "r²SCAN+rVV10, from cells of slightly less and more volume with the shape and atoms relaxed, at 0 K", "program": "dft", "known_error": "In our tests of r²SCAN on nine mostly stiff crystals without moments, the gap's dE/d ln V was on average 1.0 eV from the measured one and its dE/dP 7 meV per GPa, though a soft crystal's error per GPa can be many times that, and those tests say nothing of a magnet's slopes."}, "notes": ["The slopes leave out spin–orbit coupling, which can change them.", "The remaining notes are on the crystal's structure and ground state.", "Without a U, the gap in r²SCAN+rVV10 of a compound with moments on an open d shell can be several times too narrow.", "With spin–orbit coupling a gap in r²SCAN+rVV10 is usually too narrow, so it needn't be nearer the real one than the gap without.", "The magnetic orders were compared without spin–orbit coupling, which is strong on Os, and can change which is lowest.", "r²SCAN+rVV10 can choose the wrong magnetic order, or give one to a crystal that really has none."], "caution": "Some of these results are doubtful; see the notes after them.", "values": {"gap_slope_with_pressure_meV_per_GPa": -62.9, "gap_slope_with_log_volume_eV": 0.76, "least_direct_gap_slope_with_log_volume_eV": 1.14, "log_moment_slope_with_log_volume": 0.25, "hydrostatic_bulk_modulus_GPa": 12.1}, "structure": {"cell": {"a": 6.557, "b": 6.576, "c": 9.179, "alpha": 77.98, "beta": 83.99, "gamma": 60.37}, "sites": [["Cs", "1a", 0, 0, 0], ["Os", "1g", 0, 0.5, 0.5], ["H", "2i", 0.3316, 0.3906, 0.1484], ["Br", "2i", -0.0011, 0.7682, 0.649], ["Br", "2i", 0.3046, 0.155, 0.6617], ["Br", "2i", 0.3146, 0.5417, 0.3404], ["Br", "2i", 0.3405, 0.3288, 0.0012]], "relaxed_in": "r²SCAN+rVV10", "starting_structure": "a calculated one from the Alexandria database"}, "ground_state": {"method": "r²SCAN+rVV10", "program": "dft", "energy_above_hull_meV_per_atom": 4, "band_gap_eV": 0.9, "band_gap_with_spin_orbit_eV": 0.75, "magnetic_order": "antiferromagnetic"}, "notes_on_the_results": {"notes": ["With 2% less and more volume (steps of 0.02 in ln V), and the shape and atoms relaxed, in the same magnetic order, the pressure changes by +0.26 and −0.22 GPa, which is a bulk modulus of 12.1 GPa. Each 1% of volume changes a by 0.37%, b by 0.37% and c by 0.24%, and the angles too.", "The r²SCAN+rVV10 gap changes by −16 meV when squeezed and by +15 meV when stretched, so dE/d ln V is 0.76 eV and dE/dP is −62.9 meV per GPa.", "The least direct gap changes by −27 meV when squeezed and by +19 meV when stretched, so its dE/d ln V is 1.14 eV and its dE/dP is −94.7 meV per GPa.", "The integral of the spin density's size, which is 0.26 μB per atom, changes by −0.52% when squeezed and by +0.49% when stretched, so d ln m/d ln V is 0.25.", "A slope of under 1 eV in the volume is within the method's error, so even its sign is unsure."]}, "run_times": {"this_property": ["r²SCAN+rVV10 relaxation in a fixed cell, 11 runs (24 atoms, 72 k-points, spin-polarised): from 28 s (1 step) to 85 s (6 steps) on 16 vCPUs, summing to 10 min.", "r²SCAN+rVV10 single point with band energies, 3 runs (24 atoms, 72 k-points, bands at 50 k-points, spin-polarised): 37 to 94 s each on 16 vCPUs (Intel Xeon), summing to 3.0 min.", "Together these used 3.5 vCPU-hours."]}}